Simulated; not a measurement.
{"material": "amorphous Fe₇₈Co₁₂P₁₀", "nominal_atomic_percent": {"Co": 12.0, "Fe": 78.0, "P": 10.0}, "how_its_cells_were_made": "The learned potential PET-OMat-S 1.0 cooled 4 melts of about 100 atoms (starting temperature 1700 to 1800 K) at 18 to 20 K/ps, with its pressure corrected to DFT's, to 45% of their starting temperature, and then to 300 K in a few ps. VASP, in r²SCAN at one k-point, with collinear spin from a ferromagnetic start, then relaxed each glass's atoms and volume at 0 K. So fast a quench leaves more disorder than a real glass has, and the composition may really crystallise or unmix.", "cell": "Number 4 of 4. One cell's values scatter about the glass's.", "atoms_in_the_cell": {"Co": 12, "Fe": 78, "P": 10}, "structure": {"method": "A learned potential's quench, relaxed in r²SCAN by VASP.", "cubic_cell_side_angstrom": 10.603, "positions_angstrom": {"Co": [[6.32, 4.79, 6.33], [1.96, 8.27, 8.46], [9.97, 9.7, 0.78], [9.63, 3.61, 8.53], [10.23, 3.89, 6.24], [9.64, 2.95, 1.93], [8.03, 5.17, 1.94], [3.5, 3.24, 8.79], [4.69, 1.09, 8.68], [1.32, 1.85, 5.76], [1.87, 5.71, 6.01], [3.8, 9.49, 9.6]], "Fe": [[9.64, 1.51, 10.28], [5.67, 5.22, 3.94], [0.69, 8.26, 4.49], [3.31, 2.04, 3.98], [9.85, 8.19, 8.39], [1.04, 10.23, 9.59], [3.64, 2.41, 1.21], [0.96, 1.75, 3.37], [10.34, 5.56, 1.34], [2.19, 9.03, 0.8], [0.62, 7.35, 10.25], [7.59, 0.57, 4.56], [7.33, 9.73, 1.68], [3.15, 5.72, 8.04], [5.95, 6.71, 7.99], [5.74, 2.89, 10.14], [5.49, 0.25, 0.14], [3.74, 7.06, 10.14], [3.73, 1.77, 6.35], [8.04, 3.62, 0.16], [10.31, 1.62, 7.48], [2.73, 8.47, 3.17], [9.31, 8.39, 5.77], [0.29, 7.87, 2.06], [7.95, 2.72, 6.69], [7.93, 9.82, 10.03], [9.38, 2.35, 4.65], [1.39, 2.43, 9.66], [10.12, 6.04, 5.43], [4.58, 10.43, 4.56], [3.78, 10.08, 7.03], [6.81, 7.26, 2.47], [2.98, 8.21, 5.76], [9.29, 0.76, 2.54], [7.3, 4.36, 8.59], [3.18, 6.24, 4.15], [1.48, 3.93, 4.53], [5.93, 2.51, 5.11], [6.08, 0.7, 6.69], [7.21, 6.96, 5.14], [0.68, 9.88, 6.92], [4.62, 6.4, 6.07], [6.54, 5.83, 0.01], [5.67, 8.78, 6.15], [8.67, 7.55, 0.89], [8.4, 10.5, 6.83], [0.99, 5.99, 3.4], [4.86, 9.18, 2.06], [6.07, 9.55, 8.48], [2.22, 0.97, 8.01], [9.11, 6.71, 3.42], [8.5, 5.88, 7.21], [1.51, 3.73, 1.65], [7.53, 1.52, 8.84], [4.97, 7.77, 4.07], [5.78, 0.93, 2.63], [3.08, 0.29, 2.33], [1.54, 5.01, 9.85], [7.48, 2.95, 3.04], [3.8, 4.11, 5.6], [5.96, 8.25, 0.14], [2.16, 10.46, 4.86], [5.83, 4.26, 1.56], [1.64, 3.61, 7.43], [10.17, 0.08, 4.91], [9.26, 5.68, 9.79], [2.19, 6.36, 1.38], [3.76, 4.67, 0.24], [4.53, 6.64, 1.86], [7.74, 7.44, 9.31], [7.52, 1.43, 0.93], [8.06, 4.58, 4.88], [8.98, 9.03, 3.32], [0.34, 5.82, 7.96], [3.4, 4.42, 2.77], [0.77, 10.03, 2.81], [0.99, 1.1, 1.06], [5.57, 2.98, 7.54]], "P": [[4.13, 8.01, 7.91], [9.62, 10.47, 8.74], [10.39, 3.68, 0.01], [5.09, 4.89, 9.0], [9.91, 4.43, 3.51], [2.98, 0.76, 10.39], [5.09, 3.01, 3.15], [7.62, 8.19, 7.2], [0.82, 7.61, 6.66], [6.6, 9.28, 3.81]]}}, "density": {"method": "The volume that VASP's r²SCAN gave after the learned potential's quench.", "known_error": "Against 31 measured amorphous metals it was 3% high on average, and its root-mean-square error in a change was 9%.", "g_per_cm3": 7.48}}